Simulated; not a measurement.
{"formula": "Ni4Rh", "space_group": "I4/m", "property": "relaxed structure and formation energy", "method": {"name": "r²SCAN", "program": "dft", "known_error": "On magnetic metals in our tests, it missed measured formation enthalpies by 0.08 eV per atom and volumes by 2% on average. Its competing phases and elements may have used one too. Put on one zero, their energies agreed within 0.13 meV per atom in nine of ten, but about one magnetic run in fifty ended in another state."}, "notes": ["A learned potential took the relaxation's first steps, and DFT finished it. No distortion of lower symmetry was looked for, except any that an order of spins or orbitals brings, so the crystal may be unstable against one.", "The hull is built from a list of measured and predicted phases of these elements, in the same method. Most of those were relaxed by a learned potential and then loosely by DFT, which in a few left the potential's cell as it was.", "In our tests the cohesive energies of 22 transition metals missed by 0.4 eV per atom on average, and a compound carries its elements' errors in proportion.", "The states at the Fermi level are averaged over about 0.1 eV.", "The formation energy is relative to ferromagnetic fcc Ni and fcc Rh.", "Our list of phases has no other structure of this formula, so none was compared.", "The calculation leaves out spin–orbit coupling, which is strong on Rh, and can change or remove the moments, and with them the order and any gap.", "r²SCAN can give a metal moments that are too large, or that the real one lacks, and can choose the wrong order."], "values": {"formation_energy_eV_per_atom": -0.002, "energy_above_hull_meV_per_atom": 0, "cohesive_energy_eV_per_atom": 4.81, "band_gap_eV": 0.0, "states_at_fermi_level_per_eV_per_atom": 1.13, "unenhanced_sommerfeld_coefficient_mJ_per_K2_per_mol_of_atoms": 2.66, "density_g_per_cm3": 9.92, "volume_Å3_per_atom": 11.3, "magnetic_order": "ferromagnetic", "kind_of_order_is_decided_in_this_method": true, "net_moment_μB_per_formula_unit": 3.95, "dimensions_of_bonding": 3, "is_polar": false, "nearest_neighbours_Å": {"Ni–Ni": 2.47, "Ni–Rh": 2.52}, "neighbours": {"Ni": "9 Ni at 2.47 to 2.55 Å and 3 Rh (1 at 2.52 and 2 at 2.53 Å) [cuboctahedron]", "Rh": "12 Ni (4 at 2.52 and 8 at 2.53 Å) [cuboctahedron]"}, "shortest_distances_of_other_pairs_Å": {"Rh–Rh": 3.55}, "lowest_mixture_of_other_formulas": [{"formula": "Ni", "share_of_atoms": 0.8}, {"formula": "Rh", "share_of_atoms": 0.2}], "energy_above_that_mixture_meV_per_atom": -2}, "structure": {"cell": {"a": 5.64, "c": 3.554}, "sites": [["Ni", "8h", 0.1958, 0.4017, 0], ["Rh", "2a", 0, 0, 0]], "relaxed_in": "r²SCAN", "before_relaxation": {"source": "a calculated one from the Alexandria database", "space_group": "I4/m", "cell": {"a": 5.703, "c": 3.594}, "sites": [["Ni", "8h", 0.1961, 0.4018, 0], ["Rh", "2a", 0, 0, 0]]}}, "notes_on_the_results": {"notes": ["The relaxed crystal is itself among the listed phases, one from Alexandria."]}, "run_times": {"relaxation_and_ground_state": ["The learned potential PET-OMat, first guess at the structure, which DFT may not use (5 atoms): 8 s on 4 vCPUs (AMD EPYC).", "r²SCAN single point, 6 runs: from 5 s (5 atoms, 160 k-points, spin-polarised) to 25 s (5 atoms, 2,048 k-points, spin-polarised) on 4 vCPUs (AMD EPYC), summing to 67 s.", "r²SCAN single point, 4 runs (spin-polarised): from 11 s (10 atoms, 384 k-points, light settings) to 21 s (10 atoms, 864 k-points) on 16 vCPUs (AMD EPYC), summing to 57 s.", "r²SCAN relaxation, 3 runs (spin-polarised): from 9 s (5 atoms, 768 k-points, 5 steps) to 25 s (10 atoms, 864 k-points, 4 steps) on 16 vCPUs (AMD EPYC), summing to 45 s.", "r²SCAN single point, 3 runs (5 atoms, 768 k-points, spin-polarised, light settings): 25 s to 2.4 min each on 4 vCPUs (AMD EPYC), summing to 4.0 min.", "r²SCAN single point (10 atoms, 384 k-points, spin-polarised, light settings): 24 s on 16 vCPUs (AMD EPYC).", "r²SCAN single point with band energies (5 atoms, 2,048 k-points, bands at 537 k-points, spin-polarised): 15 s on 16 vCPUs (AMD EPYC).", "Together these used 59 vCPU-minutes."]}}